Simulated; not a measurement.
{"formula": "SnGeS3", "space_group": "P2_1/c", "property": "point defect", "of": {"defect": "Ge vacancy"}, "method": {"name": "r²SCAN+rVV10 supercell at one k-point, searched from several starting structures in PBEsol, corrected for its size, and set against HSE06's band edges", "program": "VASP 6.6.1, with our DFT code for the band edges and the permittivity, and pydefect 0.10.1 for the correction"}, "notes": ["Charges from +2 to −4 were calculated, in a supercell of 60 atoms whose images lie 10.1 Å apart. There, at one mean-value k-point, away from Γ, VASP relaxed 49 defect structures with PBEsol, and then, with r²SCAN+rVV10, the best at each charge that the defect held. A relaxation stops, often at its first step in the second functional, once it is predicted to gain under 4 meV more in the first or 8 meV in the second, and that gain is counted. One that runs out of steps may have up to 50 meV left. The size correction (after Kumagai and Oba) uses a static permittivity of 9 to 57 by axis.", "At a charge of −2 or above, the vacancy's holes can bond the anions around it in many ways. So further starting structures brought those anions together, or moved one towards the empty site. The most promising new structures, if any, were also relaxed in r²SCAN+rVV10, and count where it finds them clearly lower. A still lower one isn't ruled out.", "Only the nearest neighbours are listed, so longer bonds may be left out.", "The remaining notes are on the crystal's structure and ground state.", "The gap in r²SCAN+rVV10 is typically 20 to 30% too narrow, by our tests."], "caution": "The crystal's structure or ground state is in some doubt; see the notes after the results.", "structure": {"cell": {"a": 7.312, "b": 10.14, "c": 6.849, "beta": 105.2}, "sites": [["Sn", "4e", 0.1234, 0.0802, 0.2743], ["Ge", "4e", 0.3177, 0.7093, 0.4966], ["S", "4e", 0.0529, 0.6769, 0.9196], ["S", "4e", 0.2225, 0.5054, 0.415], ["S", "4e", 0.4907, 0.2159, 0.6873]], "relaxed_in": "r²SCAN+rVV10", "starting_structure": "a measured one from the Crystallography Open Database"}, "values": {"host_band_gap_eV": 2.17, "stable_charges": [2, 0, -2, -4], "further_charges_may_be_stable": true, "transition_levels": [{"charges": "+2/0", "above_valence_band_eV": 0.55, "below_conduction_band_eV": 1.61}, {"charges": "0/-2", "above_valence_band_eV": 0.66, "below_conduction_band_eV": 1.51}, {"charges": "-2/-4", "above_valence_band_eV": 0.81, "below_conduction_band_eV": 1.35}], "formation_energy_with_fermi_level_at_valence_band_top_eV": {"+2": 1.27, "0": 2.37, "-1": 3.48, "-2": 3.68, "-4": 5.3}, "formation_energy_with_fermi_level_in_mid_gap_eV": 0.97, "growth_for_these_energies": {"favours_the_defect": "most", "chemical_potentials_from_elements_at_0_K_eV": {"Ge": -0.21}, "in_equilibrium_with": ["solid GeS₂ from the Materials Project", "solid SnS₂ from the Materials Project"]}, "opposite_growth": {"chemical_potentials_from_elements_at_0_K_eV": {"Ge": 0.0}, "in_equilibrium_with": ["elemental Ge"], "adds_to_formation_energy_eV": 0.21}, "capture_of_a_carrier": {"charge_before": -1, "captures": "hole", "zero_phonon_line_eV": 1.11, "relaxation_energy_eV": 0.99, "mean_phonon_energy_meV": 11, "huang_rhys_factor": 88.9, "classical_barrier_to_nonradiative_capture_eV": 0.0, "emission_peak_if_radiative_eV": null, "emission_width_at_300_K_eV": null}}, "ground_state": {"method": "r²SCAN+rVV10", "program": "our DFT code", "energy_above_hull_meV_per_atom": 0, "magnetic_order": "none"}, "notes_on_the_results": {"notes": ["Aligned by the mean electrostatic potential, HSE06's valence-band top lies 0.22 eV below r²SCAN+rVV10's, and its conduction-band bottom 0.28 eV above r²SCAN+rVV10's, whose gap is 1.67 eV with the supercell's settings. These values leave out spin–orbit coupling, which hardly changes the ground state's gap. Unless it is said below, a deep level stays put while those edges move, so its depth changes by that edge's shift.", "The level (+2/0) is where those two charges cross, but the charge +1 may be stable between them, since its electron might trap itself in so polar a crystal, and no distortion that would trap it was calculated. The charge of 0 may not be stable at all, since the state at a charge of +1 may lie lower. The level (0/−2) takes more than one electron at once (negative U), and there the charge −1 lies 0.46 eV higher. The level (−2/−4) takes more than one electron at once, but there the charge −3 lies 0.07 eV higher with its hole self-trapped (and its self-interaction taken out), so near that a negative U isn't shown.", "At a charge of −4, its 4 nearest S (at first 2.20 to 2.25 Å away) move by up to 0.3 Å outwards and 0.3 Å inwards. At a charge of −2, one S atom nearby moves 1.1 Å towards the site, and then has 1 S at 2.09 Å. At a charge of 0, one S atom nearby moves 1.4 Å towards the site, and then has 2 S at 2.05 Å. At a charge of +2, one S atom nearby moves 1.7 Å, into the empty site, and then has 2 S at 2.06 Å, while one other S atom moves 1.0 Å away from the site.", "At a charge of −1 the defect can capture a hole from the valence-band top, which frees 1.11 eV. The atoms then move, by 7.3 amu^½ Å in mass-weighted distance, and give 0.99 eV to phonons, so the emission peaks at 0.12 eV. Of that relaxation, 0.15 eV is the correction for the cell's size, mostly for the ions' polarisation beyond it. The motion and its forces are only those within the cell. By the forces that set off that motion, the phonons' mean energy is 11 meV, and so the Huang–Rhys factor is 89. That makes the band 0.25 eV wide at half its height in the cold, and 0.54 eV at 300 K. The two states' parabolas cross 0.00 eV up, which is the classical barrier to capture without light. Any error in HSE06's gap passes into these energies. This capture is at the level (0/−1), 1.11 eV above the valence-band top and 1.05 eV below the conduction-band bottom. That isn't among the levels above, since the state at a charge of −1 misses being stable by 0.46 eV where it comes nearest. In that state, with one unpaired electron and 77% of the atoms' spin on two S and one Sn, one S atom nearby moves 1.2 Å, and then has 1 S at 2.02 Å. Stiff modes rule the phonons' mean energy, so the Huang–Rhys factor is a lower bound. By these energies so much of what the capture frees goes to phonons that it would hardly give light, so its peak and width are only for information. In our tests in GaN, this method's emission peaks were 0.15 to 0.9 eV too low.", "These further numbers aren't settled. A state at a charge of +1 isn't counted, since this method can't put a further, loosely held hole on the same footing as the trapped first one. If it is counted, then by r²SCAN+rVV10's own states, at +2, +1, 0, −1, −2, −3 and −4, without the trapped one, the metastable (+2/+1) lies 0.71 eV above the valence-band top.", "With the Fermi level at the valence-band top, the formation energy is 4.56 eV at a charge of −3. By these runs that charge is never stable.", "With the Fermi level less than 0.84 eV below the conduction-band bottom its energy is below zero, so it would form until it had pushed the Fermi level back.", "The remaining notes are on the crystal's structure and ground state.", "Learned potentials relaxed some other structures of this formula and put them higher, and DFT didn't calculate them, so one may still be lower."], "on_the_method": {"known_error": "This sort of defect wasn't checked systematically, but donors' levels deeper than 0.1 eV were 0.4 eV from measured ones on average, and anion vacancies' 0.6 eV; formation energies were 0.5 eV off for Schottky and Frenkel pairs, nearly all in halides, and a like calculation of neutral oxygen vacancies was 0.8 eV off."}}, "run_times": {"this_property": ["Our DFT code, r²SCAN single point (20 atoms, 20 k-points): 8 s on 4 vCPUs (AMD EPYC).", "Our DFT code, r²SCAN single point (20 atoms, 90 k-points): 15 s on 16 vCPUs (AMD EPYC).", "Our DFT code, r²SCAN single point with band energies, 2 runs (20 atoms, 20 k-points): 9 s (bands at 30 k-points) and 16 s (bands at 78 k-points) on 16 vCPUs (AMD EPYC).", "Our DFT code, r²SCAN single point with band energies (20 atoms, 20 k-points, bands at 10 k-points): 10 s on 4 vCPUs (AMD EPYC).", "Our DFT code, HSE06 single point with band energies (20 atoms, 24 k-points, bands at 2 k-points): 2.1 min on 32 vCPUs (AMD EPYC).", "Our DFT code, r²SCAN single point with band energies (20 atoms, 40 k-points, bands at 4 k-points): 20 s on 4 vCPUs (AMD EPYC).", "Our DFT code, r²SCAN DFPT Γ-point phonons, permittivity and Born charges with their ground state (20 atoms, 32 k-points, further k-points of its own for the field's response): 88 s on 16 vCPUs (AMD EPYC).", "Our DFT code, r²SCAN DFPT Γ-point phonons with their ground state (20 atoms, 120 k-points): 2.5 min on 16 vCPUs (AMD EPYC).", "pydefect, finite-size charge corrections, 52 runs: 2 to 8 s each on 4 vCPUs (AMD EPYC), summing to 2.6 min.", "Its runs, timed or not, include those on the perfect crystal, and any on an element, but not those behind its hull of competing phases."]}}